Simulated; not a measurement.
{"formula": "Pt2TiAl", "space_group": "Pmmn", "property": "optical response and colour of a metal", "method": {"name": "r²SCAN", "program": "dft", "known_error": "In our tests on 21 metals, its reflectance near 633 nm missed the measured one by 4 percentage points in the median, but by 19 to 28 in copper, TiN and AuAl₂, and in an earlier test by 38 in VN."}, "notes": ["The spectrum is that of independent particles, without local fields or spin–orbit coupling. The free electrons' damping isn't calculated, but taken as 0.1 eV. The transitions between bands are smeared by 0.1 eV, and their lifetimes, which would smooth peaks and dips, are left out.", "A reflectance is a flat surface's at normal incidence, and the colour is that of its mirror reflection in daylight. They and ε are means over polarisations. The film is free-standing and has that mean ε, and the sunlight is AM1.5G. The sphere is far smaller than the wavelength, and a value for a range is a mean over photon energy.", "The lowest plasmon is taken as the first energy at which ε₁ rises through zero with an ε₂ under 2, or under 5 if that zero is sharp. The strongest peak of energy loss can lie far higher. Over 8 eV ε₁ often grazes zero, so the plasmon can be many eV wide, and another zero could have counted. Its energy hasn't been tested against measurement."], "caution": "The crystal's structure or ground state is in some doubt; see the notes after the results.", "structure": {"origin_choice": 2, "cell": {"a": 4.578, "b": 5.56, "c": 4.706}, "sites": [["Pt", "4e", 0.25, 0.5006, 0.1971], ["Ti", "2a", 0.25, 0.25, 0.6931], ["Al", "2b", 0.25, 0.75, 0.711]], "relaxed_in": "r²SCAN", "starting_structure": "a guess, made by putting other elements into another crystal's structure, and relaxing or resizing it with learned potentials"}, "values": {"unscreened_plasma_energy_of_free_electrons_eV": 3.71, "least_unscreened_plasma_energy_over_polarisations_eV": 2.88, "polarisation_of_plasmon_and_onset": "along a", "lowest_plasmon_eV": 13.29, "interband_onset_eV": null, "reflectance_percent": {"450 nm": 48, "550 nm": 48, "633 nm": 54, "650 nm": 55}, "permittivity_at_633_nm": {"ε1": 1.0, "ε2": 21}, "interband_ε2": {"0.5 eV": 37, "0.75 eV": 40, "1 eV": 29, "1.25 eV": 27, "1.5 eV": 28, "2 eV": 20, "3 eV": 17, "5 eV": 11}, "colour_CIELAB": {"L*": 75, "a*": 3, "b*": 1, "C*": 3}, "sunlight_absorbed_by_an_opaque_piece_percent": 45, "daylight_through_a_10_nm_film_percent": 25, "width_of_hyperbolic_range_eV": 0.0, "absorption_of_a_small_sphere_in_water_um2_per_um3": {"400 to 700 nm": 12, "700 to 1350 nm": 4.7}, "mean_interband_ε2_from_800_to_2500_nm": 32}, "ground_state": {"method": "r²SCAN", "program": "dft", "energy_above_hull_meV_per_atom": 4, "magnetic_order": "none"}, "notes_on_the_results": {"notes": ["The DFT code found the electrons' ground state again for the spectrum, with its own PAW datasets, at the structure that an earlier build had relaxed. The spectrum's ε₁ includes, at each photon energy, the part from the empty bands above those that are summed, and from the atoms' cores where their datasets allow that.", "The free electrons' plasma energy is 3.71 eV (4.4 along a, 2.9 along b and 3.7 along c). The plasmon is given for light polarised along a, where the crystal conducts best. That polarisation's ε₁ first rises through zero at 1.41 eV, but with an ε₂ of 23 that is too damped to count as a plasmon. The lowest zero that is sharp, or has little loss, is the plasmon at 13.29 eV.", "For light polarised along a, the ε₂ of the transitions between bands is already over 1 at 0.3 eV, the lowest energy that is looked at, so no onset is given. A clear window, in which it stays under 1 just above the plasmon, is looked for only where the plasmon lies under 5 eV.", "At 633 nm, by axis, ε is 3.2 + 19i along a, 2.2 + 22i along b and −2.4 + 23i along c. Depending on the polarisation, it reflects 50% along a, 54% along b and 58% along c, a contrast of 8 points.", "The absorption of a small sphere of it in water has no strong, clear peak between 0.5 and 5 eV, but rises to 50 μm² per μm³ by 5 eV. The sphere's plasmon needs ε₁ near −3.5 and a small ε₂.", "From 3.61 eV to 4.69 eV, ε₁ is negative for one polarisation and positive for another, and that is the widest of several such stretches. But to count as hyperbolic it has to be larger in size than ε₂ in both, and no such range is 0.05 eV wide. Within that stretch it comes nearest at 3.91 eV, where ε is −0.81 + 16i along a, −3.6 + 15i along b and 3.5 + 15i along c.", "The remaining notes are on the crystal's structure and ground state.", "Learned potentials relaxed some other structures of this formula and put them higher, and DFT didn't calculate them, so one may still be lower."]}, "run_times": {"this_property": ["r²SCAN single point with independent-particle optics (8 atoms, 490 k-points, 68 empty bands, k·p interpolation between 245 of the k-points): 25 s on 16 vCPUs (Intel Xeon)."]}}